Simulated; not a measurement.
{"formula": "Ba2Bi2O5", "space_group": "P2_1/c", "property": "point defect", "of": {"defect": "K on Ba's site"}, "method": {"name": "r²SCAN supercell at one k-point, searched from several starting structures in PBEsol, corrected for its size, and set against HSE06's band edges, with the energies of the states that are stable or nearly so from a larger supercell of 108 atoms", "program": "VASP 6.6.1, with our DFT code for the band edges and the permittivity, and pydefect 0.10.1 for the correction", "known_error": "Twenty-four acceptors' levels were 0.26 eV from measured ones on average, and mostly too deep; formation energies were 0.5 eV off for Schottky and Frenkel pairs, nearly all in halides, and a like calculation of neutral oxygen vacancies was 0.8 eV off; those tests had no larger supercell, with which 21 acceptors' error fell from 0.22 to 0.16 eV."}, "notes": ["Charges from +3 to −1 were calculated, in a supercell of 54 atoms whose images lie 9.7 Å apart. There, at one mean-value k-point, away from Γ, VASP relaxed 42 defect structures with PBEsol, and then, with r²SCAN, the best at each charge that the defect held. A relaxation stops, often at its first step in the second functional, once it is predicted to gain under 4 meV more in the first or 8 meV in the second, and that gain is counted. One that runs out of steps may have up to 50 meV left. The size correction (after Kumagai and Oba) uses a static permittivity of 16 to 69 by axis.", "This K has no valence electron left to give once the defect's charge is −1, so at +3 the further holes are on the host's atoms, some of which may have formed a new bond. Only the nearest neighbours are listed, so longer bonds may be left out. In such a compound of Bi, HSE06's gap may be too wide as well as too narrow, and the levels' depths err with it. The edges' error also passes into the formation energies of charged states, and of those with a shallow or localised carrier.", "The remaining notes are on the crystal's structure and ground state.", "With spin–orbit coupling a gap in r²SCAN is usually too narrow, so it needn't be nearer the real one than the gap without."], "caution": "Some of these results are doubtful; see the notes after them.", "structure": {"cell": {"a": 7.415, "b": 7.543, "c": 6.167, "beta": 100.4}, "sites": [["Ba", "4e", 0.3664, 0.0759, 0.2243], ["Bi", "4e", 0.1293, 0.6199, 0.2298], ["O", "2a", 0, 0, 0], ["O", "4e", 0.3089, 0.7313, 0.961], ["O", "4e", 0.3138, 0.0874, 0.7567]], "relaxed_in": "r²SCAN", "starting_structure": "a calculated one from the Materials Project"}, "values": {"host_band_gap_eV": 2.94, "stable_charges": null, "transition_levels": [{"charges": "0/-1", "above_valence_band_eV": null, "below_conduction_band_eV": null}], "formation_energy_with_fermi_level_at_valence_band_top_eV": {"0": null, "-1": 1.46}, "formation_energy_with_fermi_level_in_mid_gap_eV": -0.01, "growth_for_these_energies": {"favours_the_defect": "most", "chemical_potentials_from_elements_at_0_K_eV": {"K": -1.9, "Ba": -4.76}, "in_equilibrium_with": ["solid BaBiO₃ from the Materials Project", "solid KBiO₂ from the Materials Project"]}}, "ground_state": {"method": "r²SCAN", "program": "our DFT code", "energy_above_hull_meV_per_atom": 0, "magnetic_order": "none"}, "notes_on_the_results": {"notes": ["Aligned by the mean electrostatic potential, HSE06's valence-band top lies 0.47 eV below r²SCAN's, and its conduction-band bottom 0.16 eV above r²SCAN's, whose gap is 2.31 eV with the supercell's settings. These values leave out spin–orbit coupling, which narrows the ground state's gap by 0.12 eV. Unless it is said below, a deep level stays put while those edges move, so its depth changes by that edge's shift.", "With r²SCAN, VASP also relaxed the states that are stable or nearly so in a larger supercell, of 108 atoms whose images lie 12.9 Å apart, and corrected them likewise. That changed their energies by +0.38 eV at +3, +0.22 eV at +2, +0.11 eV at +1 and +0.01 eV at −1. The results include those changes, while the structures and any other state's energy are the first cell's. Counting from the valence-band top, the first cell alone gave (+3/−1) unsettled at 0.52 eV.", "The level (0/−1) isn't settled: at a charge of 0, the search for a trapped hole found only one that has at most a quarter of its orbital on any one atom, and whose depth this method can't give. Such a carrier can still be a small polaron that one atom shares with its neighbours. By r²SCAN or r²SCAN+rVV10, with the self-interaction taken out, most that we examined had over two thirds of their orbital on seven atoms. Whatever that state's energy, the charges +1 and −1 cross 0.26 eV above the valence-band top and 2.68 eV below the conduction-band bottom, so the acceptor level is at least that deep.", "At a charge of −1, it has 7 O at 2.63 to 3.14 Å, where Ba had 7 O at 2.58 to 3.05 Å. At a charge of +3, it has 7 O at 2.61 to 3.25 Å, where Ba had 7 O at 2.58 to 3.05 Å, and one O atom has moved 1.5 Å off its site.", "At a charge of +1 it or the atoms near it can rearrange, but the best such structure that was found misses being stable by 0.35 eV where it comes nearest: it has 7 O at 2.63 to 3.20 Å, where Ba had 7 O at 2.58 to 3.05 Å, and one O atom has moved 1.1 Å off its site.", "At a charge of +3 and +1 at least one starting structure didn't settle, or rearranged the whole cell, and is left out.", "These further numbers aren't settled. A state at a charge of 0 isn't counted, since a carrier might trap itself more deeply. If it is counted, then by r²SCAN's own states, at +3, +2, +1, 0 and −1, (+3/0) lies 0.41 eV above the valence-band top, and (0/−1) lies 0.49 eV above the valence-band top. At a charge of 0 the search for a trapped hole found one that is bound by 0.56 eV, but only 20% of it lies on its leading atom. The distortion that traps the hole costs 0.90 eV, so that its light would peak at 1.47 eV.", "Whether a charge more positive than 0 is stable isn't known, since that turns on an energy that this method can't give.", "These numbers aren't settled, and are only for information. The charges that came out stable are +3 and −1. With the Fermi level at the valence-band top, the formation energy came out at −0.27 eV at a charge of +3, 0.20 eV at +2, 0.94 eV at +1 and 1.43 eV or less at 0. A bound isn't a run's energy, but that of the next charge with a weakly bound carrier added. Counted from the valence-band top, the runs put the level (+3/−1) at 0.43 eV.", "O₂ is taken as no richer than at 1000 K and 1 bar, and all else is at 0 K. With the Fermi level less than 1.48 eV below the conduction-band bottom its energy is below zero, so it would form until it had pushed the Fermi level back.", "The remaining notes are on the crystal's structure and ground state.", "Learned potentials relaxed some other structures of this formula and put them higher, and DFT didn't calculate them, so one may still be lower.", "Without spin–orbit coupling, a wide gap in r²SCAN of an oxide of Bi is typically within about 10% of the measured edge of absorption."]}, "run_times": {"this_property": ["Our DFT code, r²SCAN single point (18 atoms, 36 k-points): 12 s on 4 vCPUs (AMD EPYC).", "Our DFT code, HSE06 single point with band energies (18 atoms, 36 k-points, bands at 6 k-points): 2.6 min on 16 vCPUs (AMD EPYC).", "Our DFT code, r²SCAN single point with band energies (18 atoms, 60 k-points, bands at 4 k-points): 21 s on 4 vCPUs (AMD EPYC).", "Our DFT code, r²SCAN DFPT Γ-point phonons, permittivity and Born charges with their ground state (18 atoms, 48 k-points, further k-points of its own for the field's response): 74 s on 16 vCPUs (AMD EPYC).", "Our DFT code, r²SCAN DFPT Γ-point phonons with their ground state (18 atoms, 160 k-points): 1.9 min on 16 vCPUs (AMD EPYC).", "pydefect, finite-size charge corrections, 57 runs: 2 to 5 s each on 4 vCPUs (AMD EPYC), summing to 2.9 min.", "Its runs, timed or not, include those on the perfect crystal, and any on an element, but not those behind its hull of competing phases."]}}